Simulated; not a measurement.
{"formula": "MgCuAg2", "space_group": "Fm-3m", "property": "relaxed structure and formation energy", "method": {"name": "r²SCAN", "program": "dft", "known_error": "On alloys and other crystals with few anions or none in our tests, it missed measured formation enthalpies by 0.05 eV per atom and volumes by 1.5% on average. Its competing phases and elements may have used any of our builds. Put on one zero, their energies agreed within 0.13 meV per atom in nine of ten, but about one magnetic run in fifty ended in another state."}, "notes": ["A learned potential took the relaxation's first steps, and DFT finished it. No distortion of lower symmetry was looked for, except any that an order of spins or orbitals brings, so the crystal may be unstable against one.", "The hull is built from a list of measured and predicted phases of these elements, in the same method. Most of those were relaxed by a learned potential and then loosely by DFT, which in a few left the potential's cell as it was.", "In our tests the cohesive energies of 22 transition metals missed by 0.4 eV per atom on average, and a compound carries its elements' errors in proportion.", "The states at the Fermi level are averaged over about 0.1 eV.", "The formation energy is relative to hcp Mg, fcc Cu and fcc Ag.", "Our list of phases has no other structure of this formula, so none was compared."], "structure": {"cell": {"a": 6.336}, "sites": [["Mg", "4a", 0, 0, 0], ["Cu", "4b", 0.5, 0.5, 0.5], ["Ag", "8c", 0.25, 0.25, 0.25]], "relaxed_in": "r²SCAN", "before_relaxation": {"source": "a calculated one from the Alexandria database", "space_group": "Fm-3m", "cell": {"a": 6.416}, "sites": [["Mg", "4a", 0, 0, 0], ["Cu", "4b", 0.5, 0.5, 0.5], ["Ag", "8c", 0.25, 0.25, 0.25]]}}, "values": {"formation_energy_eV_per_atom": -0.039, "energy_above_hull_meV_per_atom": 79, "cohesive_energy_eV_per_atom": 2.88, "band_gap_eV": 0.0, "states_at_fermi_level_per_eV_per_atom": 0.29, "unenhanced_sommerfeld_coefficient_mJ_per_K2_per_mol_of_atoms": 0.68, "density_g_per_cm3": 7.93, "volume_Å3_per_atom": 15.89, "magnetic_order": "none", "dimensions_of_bonding": 3, "is_polar": false, "nearest_neighbours_Å": {"Cu–Ag": 2.74, "Mg–Ag": 2.74}, "neighbours": {"Mg": "8 Ag at 2.74 Å and 6 Cu at 3.17 Å", "Cu": "8 Ag at 2.74 Å and 6 Mg at 3.17 Å", "Ag": "4 Cu at 2.74 Å, 4 Mg at 2.74 Å and 6 Ag at 3.17 Å"}, "lowest_mixture_of_other_formulas": [{"formula": "MgAg3", "space_group": "Cmcm", "share_of_atoms": 0.667, "formation_energy_eV_per_atom": -0.13, "structure_is_by_analogy": true}, {"formula": "MgCu2", "space_group": "Fd-3m", "share_of_atoms": 0.25, "formation_energy_eV_per_atom": -0.126, "structure_is_from": "the Materials Project"}, {"formula": "Cu", "share_of_atoms": 0.083}], "energy_above_that_mixture_meV_per_atom": 79}, "notes_on_the_results": {"notes": ["No lower state came from starting with parallel spins."]}, "run_times": {"relaxation_and_ground_state": ["The learned potential PET-MAD, first guess at the structure, which DFT may not use (4 atoms): 9 s on 4 vCPUs (AMD EPYC).", "r²SCAN single point, 4 runs (4 atoms): from 6 s (8×8×8 k-mesh, light settings) to 8 s (8×8×8 k-mesh, spin-polarised, light settings) on 4 vCPUs (Intel Xeon), summing to 29 s.", "r²SCAN relaxation, 2 runs (4 atoms, 4 steps): 11 s (9×9×9 k-mesh) and 20 s (15×15×15 k-mesh) on 4 vCPUs (Intel Xeon).", "r²SCAN single point with band energies (4 atoms, 9×9×9 k-mesh, bands at 132 k-points): 11 s on 4 vCPUs (Intel Xeon).", "Together these used 5.3 vCPU-minutes."]}}